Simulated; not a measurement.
{"formula": "MgB12", "space_group": "Fm-3m", "property": "spin–orbit splittings at the band edges", "method": {"name": "r²SCAN with spin–orbit coupling", "program": "dft", "known_error": "In our tests on 11 semiconductors with no atom heavier than tellurium, r²SCAN's split-off energies were typically 5% under the measured ones (in Carrier and Wei, arXiv:cond-mat/0403409), while its gaps are usually too narrow, and its spin splittings have had only one test against measurement (Sakano et al., arXiv:1205.3005)."}, "notes": ["The bands, and so the gap, were made self-consistent with spin–orbit coupling, with no atom moved.", "The crystal has an inversion, which with time reversal keeps every level twofold, so no band's spins are split."], "values": {"r²SCAN_gap_without_the_coupling_eV": 0.56, "r²SCAN_gap_with_the_coupling_eV": 0.55, "valence_top_at": "Γ", "conduction_bottom_at": "X", "valence_spin_splitting_meV": 0, "valence_spin_splitting_coefficient_α_eV_Å": 0, "conduction_spin_splitting_meV": 0, "conduction_spin_splitting_coefficient_α_eV_Å": 0}, "structure": {"cell": {"a": 7.421}, "sites": [["Mg", "4a", 0, 0, 0], ["B", "48i", 0.5, 0.1687, 0.1687]], "relaxed_in": "r²SCAN", "starting_structure": "a calculated one from the Open Quantum Materials Database"}, "ground_state": {"method": "r²SCAN", "program": "dft", "energy_above_hull_meV_per_atom": 90, "magnetic_order": "none"}, "notes_on_the_results": {"notes": ["Without the coupling, neither edge is a threefold level that lies clear of the other bands, so no split-off energy is given.", "The remaining notes are on the crystal's structure and ground state.", "At its size, the gap in r²SCAN is typically 20 to 40% too narrow, by our tests, and can be under half the real one."]}, "run_times": {"this_property": ["r²SCAN+SOC single point with band energies (13 atoms, 5×5×5 k-mesh, with a search for the band edges over many further k-points): 6 s on 16 vCPUs (AMD EPYC)."]}}